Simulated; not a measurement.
{"series": "Core levels of the products of the adsorption of CO2 on α-cristobalite SiO₂(101)", "what_changes": "how the surface is ended", "about": "These values are gathered from the members' own records, and the series may have further members that aren't given here. A pair of members is compared in the methods that have both. The methods disagree on it if two put it in opposite orders, each by more than any stated margin, and it's otherwise too close to tell if one is within that margin. Signs are counted likewise. A percentage is null where the mean size is within the margin. Agreement between methods doesn't show that they're right.", "quantities": [{"quantity": "O 1s binding energy from the clean face's vacuum level, in eV", "methods_and_checks": ["Plane-wave PAW DFT in VASP 6.6.1, as the difference of total energies with and without a core hole, corrected on a surface for the hole's periodic images. Each functional takes the same structure, which r²SCAN+rVV10 in our DFT code relaxed, mostly from a learned potential's proposal. Each element's binding energies are tied to one measured line, so the functionals' agreement on their size shows little, and it's their changes between members that test them. The runs have a frozen core, and on our test molecules r²SCAN's 2p shifts of Al, Si, P and S were on average 6 to 7% larger than all-electron PySCF's, by up to 0.6 eV, and some metals' were off by as large a share or more. A small shift whose initial- and final-state parts nearly cancel can be off by a larger one. A member with unlike atoms of an element gives the sort that its note names. Unless the quantity names an element, that atom can be of another element from one member to the next, as the one that binds comes first. Outside metals each face has its own zero, its vacuum level, so a change of binding energy between faces includes that of their potentials, and spectra wouldn't show it as it stands. Members can differ in their site and coverage, and their own records have the known errors."], "members": [{"member": "α-cristobalite SiO₂(101) with 4.9 Si–CH₃ per nm²", "note": "1s of O in CO2, bonded to C, and to Si of the surface; its sort is unchecked against measurements", "r²SCAN": 537.96, "HSE06": 537.94, "PBEsol": 537.93}, {"member": "α-cristobalite SiO₂(101) with 2.4 OSiMe₃ and 2.4 OH per nm²", "note": "1s of O in CO2, bonded to C, and to Si of the surface; its sort is unchecked against measurements", "r²SCAN": 538.03, "HSE06": 538.02, "PBEsol": 538.04}], "agreement": {"margin": 0.1, "all methods": {"on_each_member's_sign": {"agree": 2, "disagree": 0}, "on_each_pair's_order": {"agree": 0, "disagree": 0, "too_close_to_tell": 1}}, "HSE06 against r²SCAN": {"on_each_member's_sign": {"agree": 2, "disagree": 0}, "on_each_pair's_order": {"agree": 0, "disagree": 0, "too_close_to_tell": 1}, "mean_difference": -0.015, "mean_absolute_difference_as_percent_of_the_mean_size": 0.0, "mean_absolute_difference_in_changes_between_members_as_percent_of_their_mean_size": null}, "PBEsol against r²SCAN": {"on_each_member's_sign": {"agree": 2, "disagree": 0}, "on_each_pair's_order": {"agree": 0, "disagree": 0, "too_close_to_tell": 1}, "mean_difference": -0.01, "mean_absolute_difference_as_percent_of_the_mean_size": 0.0, "mean_absolute_difference_in_changes_between_members_as_percent_of_their_mean_size": null}}}, {"quantity": "shift from free CO2's O bonded to C, in eV", "methods_and_checks": ["Plane-wave PAW DFT in VASP 6.6.1, as the difference of total energies with and without a core hole, corrected on a surface for the hole's periodic images. Each functional takes the same structure, which r²SCAN+rVV10 in our DFT code relaxed, mostly from a learned potential's proposal. Each element's binding energies are tied to one measured line, so the functionals' agreement on their size shows little, and it's their changes between members that test them. The runs have a frozen core, and on our test molecules r²SCAN's 2p shifts of Al, Si, P and S were on average 6 to 7% larger than all-electron PySCF's, by up to 0.6 eV, and some metals' were off by as large a share or more. A small shift whose initial- and final-state parts nearly cancel can be off by a larger one. A member with unlike atoms of an element gives the sort that its note names. Unless the quantity names an element, that atom can be of another element from one member to the next, as the one that binds comes first. Outside metals each face has its own zero, its vacuum level, so a change of binding energy between faces includes that of their potentials, and spectra wouldn't show it as it stands. Members can differ in their site and coverage, and their own records have the known errors."], "members": [{"member": "α-cristobalite SiO₂(101) with 4.9 Si–CH₃ per nm²", "note": "1s of O in CO2, bonded to C, and to Si of the surface; counted from free CO2's O bonded to C; its sort is unchecked against measurements", "r²SCAN": -3.48, "HSE06": -3.48, "PBEsol": -3.49}, {"member": "α-cristobalite SiO₂(101) with 2.4 OSiMe₃ and 2.4 OH per nm²", "note": "1s of O in CO2, bonded to C, and to Si of the surface; counted from free CO2's O bonded to C; its sort is unchecked against measurements", "r²SCAN": -3.41, "HSE06": -3.41, "PBEsol": -3.38}], "agreement": {"margin": 0.1, "all methods": {"on_each_member's_sign": {"agree": 2, "disagree": 0}, "on_each_pair's_order": {"agree": 0, "disagree": 0, "too_close_to_tell": 1}}, "HSE06 against r²SCAN": {"on_each_member's_sign": {"agree": 2, "disagree": 0}, "on_each_pair's_order": {"agree": 0, "disagree": 0, "too_close_to_tell": 1}, "mean_difference": 0.0, "mean_absolute_difference_as_percent_of_the_mean_size": 0.0, "mean_absolute_difference_in_changes_between_members_as_percent_of_their_mean_size": null}, "PBEsol against r²SCAN": {"on_each_member's_sign": {"agree": 2, "disagree": 0}, "on_each_pair's_order": {"agree": 0, "disagree": 0, "too_close_to_tell": 1}, "mean_difference": 0.01, "mean_absolute_difference_as_percent_of_the_mean_size": 0.6, "mean_absolute_difference_in_changes_between_members_as_percent_of_their_mean_size": null}}}, {"quantity": "C 1s binding energy from the clean face's vacuum level, in eV", "methods_and_checks": ["Plane-wave PAW DFT in VASP 6.6.1, as the difference of total energies with and without a core hole, corrected on a surface for the hole's periodic images. Each functional takes the same structure, which r²SCAN+rVV10 in our DFT code relaxed, mostly from a learned potential's proposal. Each element's binding energies are tied to one measured line, so the functionals' agreement on their size shows little, and it's their changes between members that test them. The runs have a frozen core, and on our test molecules r²SCAN's 2p shifts of Al, Si, P and S were on average 6 to 7% larger than all-electron PySCF's, by up to 0.6 eV, and some metals' were off by as large a share or more. A small shift whose initial- and final-state parts nearly cancel can be off by a larger one. A member with unlike atoms of an element gives the sort that its note names. Unless the quantity names an element, that atom can be of another element from one member to the next, as the one that binds comes first. Outside metals each face has its own zero, its vacuum level, so a change of binding energy between faces includes that of their potentials, and spectra wouldn't show it as it stands. Members can differ in their site and coverage, and their own records have the known errors."], "members": [{"member": "α-cristobalite SiO₂(101) with 4.9 Si–CH₃ per nm²", "note": "1s of C in CO2, bonded to 2 O, and to C of the surface; its own record has a doubt; its sort is unchecked against measurements. Its energy was slow to settle, probably as electrons drifted into a level that the hole pulls down, so every functional's value may include some or all of that transfer.", "r²SCAN": 294.09, "HSE06": 294.31, "PBEsol": 293.9}, {"member": "α-cristobalite SiO₂(101) with 2.4 OSiMe₃ and 2.4 OH per nm²", "note": "1s of C in CO2, bonded to 2 O, and to C of the surface; its own record has a doubt; its sort is unchecked against measurements. Its energy was slow to settle, probably as electrons drifted into a level that the hole pulls down, so every functional's value may include some or all of that transfer.", "r²SCAN": 294.1, "HSE06": 294.34, "PBEsol": 293.93}], "agreement": {"margin": 0.1, "all methods": {"on_each_member's_sign": {"agree": 2, "disagree": 0}, "on_each_pair's_order": {"agree": 0, "disagree": 0, "too_close_to_tell": 1}}, "HSE06 against r²SCAN": {"on_each_member's_sign": {"agree": 2, "disagree": 0}, "on_each_pair's_order": {"agree": 0, "disagree": 0, "too_close_to_tell": 1}, "mean_difference": 0.23, "mean_absolute_difference_as_percent_of_the_mean_size": 0.1, "mean_absolute_difference_in_changes_between_members_as_percent_of_their_mean_size": null}, "PBEsol against r²SCAN": {"on_each_member's_sign": {"agree": 2, "disagree": 0}, "on_each_pair's_order": {"agree": 0, "disagree": 0, "too_close_to_tell": 1}, "mean_difference": -0.18, "mean_absolute_difference_as_percent_of_the_mean_size": 0.1, "mean_absolute_difference_in_changes_between_members_as_percent_of_their_mean_size": null}}}, {"quantity": "shift from free CO2's C bonded to 2 O, in eV", "methods_and_checks": ["Plane-wave PAW DFT in VASP 6.6.1, as the difference of total energies with and without a core hole, corrected on a surface for the hole's periodic images. Each functional takes the same structure, which r²SCAN+rVV10 in our DFT code relaxed, mostly from a learned potential's proposal. Each element's binding energies are tied to one measured line, so the functionals' agreement on their size shows little, and it's their changes between members that test them. The runs have a frozen core, and on our test molecules r²SCAN's 2p shifts of Al, Si, P and S were on average 6 to 7% larger than all-electron PySCF's, by up to 0.6 eV, and some metals' were off by as large a share or more. A small shift whose initial- and final-state parts nearly cancel can be off by a larger one. A member with unlike atoms of an element gives the sort that its note names. Unless the quantity names an element, that atom can be of another element from one member to the next, as the one that binds comes first. Outside metals each face has its own zero, its vacuum level, so a change of binding energy between faces includes that of their potentials, and spectra wouldn't show it as it stands. Members can differ in their site and coverage, and their own records have the known errors."], "members": [{"member": "α-cristobalite SiO₂(101) with 4.9 Si–CH₃ per nm²", "note": "1s of C in CO2, bonded to 2 O, and to C of the surface; counted from free CO2's C bonded to 2 O; its own record has a doubt; its sort is unchecked against measurements. Its energy was slow to settle, probably as electrons drifted into a level that the hole pulls down, so every functional's value may include some or all of that transfer.", "r²SCAN": -3.54, "HSE06": -3.6, "PBEsol": -3.47}, {"member": "α-cristobalite SiO₂(101) with 2.4 OSiMe₃ and 2.4 OH per nm²", "note": "1s of C in CO2, bonded to 2 O, and to C of the surface; counted from free CO2's C bonded to 2 O; its own record has a doubt; its sort is unchecked against measurements. Its energy was slow to settle, probably as electrons drifted into a level that the hole pulls down, so every functional's value may include some or all of that transfer.", "r²SCAN": -3.53, "HSE06": -3.57, "PBEsol": -3.45}], "agreement": {"margin": 0.1, "all methods": {"on_each_member's_sign": {"agree": 2, "disagree": 0}, "on_each_pair's_order": {"agree": 0, "disagree": 0, "too_close_to_tell": 1}}, "HSE06 against r²SCAN": {"on_each_member's_sign": {"agree": 2, "disagree": 0}, "on_each_pair's_order": {"agree": 0, "disagree": 0, "too_close_to_tell": 1}, "mean_difference": -0.05, "mean_absolute_difference_as_percent_of_the_mean_size": 1.4, "mean_absolute_difference_in_changes_between_members_as_percent_of_their_mean_size": null}, "PBEsol against r²SCAN": {"on_each_member's_sign": {"agree": 2, "disagree": 0}, "on_each_pair's_order": {"agree": 0, "disagree": 0, "too_close_to_tell": 1}, "mean_difference": 0.075, "mean_absolute_difference_as_percent_of_the_mean_size": 2.1, "mean_absolute_difference_in_changes_between_members_as_percent_of_their_mean_size": null}}}, {"quantity": "shift from the substrate's own line, of a surface atom that the species has changed, in eV", "methods_and_checks": ["Plane-wave PAW DFT in VASP 6.6.1, as the difference of total energies with and without a core hole, corrected on a surface for the hole's periodic images. Each functional takes the same structure, which r²SCAN+rVV10 in our DFT code relaxed, mostly from a learned potential's proposal. Each element's binding energies are tied to one measured line, so the functionals' agreement on their size shows little, and it's their changes between members that test them. The runs have a frozen core, and on our test molecules r²SCAN's 2p shifts of Al, Si, P and S were on average 6 to 7% larger than all-electron PySCF's, by up to 0.6 eV, and some metals' were off by as large a share or more. A small shift whose initial- and final-state parts nearly cancel can be off by a larger one. A member with unlike atoms of an element gives the sort that its note names. Unless the quantity names an element, that atom can be of another element from one member to the next, as the one that binds comes first. Outside metals each face has its own zero, its vacuum level, so a change of binding energy between faces includes that of their potentials, and spectra wouldn't show it as it stands. Members can differ in their site and coverage, and their own records have the known errors."], "members": [{"member": "α-cristobalite SiO₂(101) with 4.9 Si–CH₃ per nm²", "note": "2p3/2 of surface Si bonded to 3 O, and to O of the species; its sort is unchecked against measurements", "r²SCAN": 0.38, "HSE06": 0.4, "PBEsol": 0.37}, {"member": "α-cristobalite SiO₂(101) with 2.4 OSiMe₃ and 2.4 OH per nm²", "note": "2p3/2 of surface Si bonded to O and 2 C, and to O of the species; its sort is unchecked against measurements", "r²SCAN": -0.76, "HSE06": -0.74, "PBEsol": -0.61}], "agreement": {"margin": 0.1, "all methods": {"on_each_member's_sign": {"agree": 2, "disagree": 0}, "on_each_pair's_order": {"agree": 1, "disagree": 0}}, "HSE06 against r²SCAN": {"on_each_member's_sign": {"agree": 2, "disagree": 0}, "on_each_pair's_order": {"agree": 1, "disagree": 0}, "mean_difference": 0.02, "mean_absolute_difference_as_percent_of_the_mean_size": 3.5, "mean_absolute_difference_in_changes_between_members_as_percent_of_their_mean_size": 0.0}, "PBEsol against r²SCAN": {"on_each_member's_sign": {"agree": 2, "disagree": 0}, "on_each_pair's_order": {"agree": 1, "disagree": 0}, "mean_difference": 0.07, "mean_absolute_difference_as_percent_of_the_mean_size": 14.0, "mean_absolute_difference_in_changes_between_members_as_percent_of_their_mean_size": 14.0}}}]}